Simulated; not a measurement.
{"step": "Ge–H + H in a bond of the channel → bare Ge + H₂, in a cell of charge +1", "site": "a dangling bond on Ge, backed by three Ge", "place": "1.5 Å into the Ge from interface 2, Ge(001) under GeO₂", "stack": "GeO₂ on Ge(001)", "series": ["H that takes the H off one passivated site (at H102, a dangling bond on Ge, backed by three Ge) in a stack of GeO₂ on Ge(001), by that H", "the step X–H + H in a bond of the channel → bare X + H₂, in a cell of charge +1 (X is the site's own atom), at the dangling bonds in a stack of GeO₂ on Ge(001)"], "model": "The clean cell has 193 atoms and is 11.4 × 11.4 Å in the plane. It repeats 18 Å of Ge and 11 Å of amorphous GeO₂, with no vacuum. In the plane the Ge has r²SCAN's lattice constant (a = 5.677 Å). The film is one small, fully bonded network of about 3.6 g/cm³, which stands in for the glass. The channel's atoms with one, two and three bonds to O number 4, 4 and 0 at interface 1, and 1, 4 and 3 at interface 2. The cell is one of 48 networks that were annealed by switching bonds under a model of springs, with six H atoms on chosen sorts of site. The learned potential PET-MAD relaxed the lowest, and r²SCAN chose among eight for a low energy, a clean gap, a small field in the channel and a usual density. The cell was aged until 47 anneals and pushes with PET-MAD proposed nothing that r²SCAN put 0.01 eV lower. r²SCAN then relaxed its atoms and its period. A real interface has many local structures, and this is only one.", "method": "Plane-wave PAW DFT in our DFT code, with waves that fade out about a cutoff of 510 eV and end at 561, the one k-point (¼, ¼, ¼) and 0.01 eV of Gaussian smearing. A model of springs sketched routes for this step, with its possible partners and the sides from which they meet. A learned potential followed those, and proposed 3 routes. The meta-GGA r²SCAN took a single point at each one's top, and relaxed the ends of each, with all atoms free in a fixed lattice. It ran a climbing-image nudged elastic band of five inner images on 3 of them, and the one with about the lowest top is given, with a preference for the named bonds and for low ends. The screened hybrid HSE06 then relaxed that route's ends and band again. The values in the double range-separated hybrid HISS are single points on HSE06's structures. A charge's periodic images are removed by this study's own solution of Komsa and Pasquarello's model for layered dielectrics. A band edge is the bulk's in the same functional, lined up by the potential in its layer. Every functional's start, top and end were solved with a search for lower electronic states. This is one step at one site of one model, and another mechanism can be lower. The energies have no vibrations, tunnelling or temperature.", "known_errors": "Against 10 measured activation energies of H₂'s reaction with dangling bonds and of the H's loss, with zero-point terms, HSE06 was 0.35 eV off on average (16% of their size). That missed our marks, but beat predicting no change between like cases. The others' mean misses were: HISS 0.36 eV (17%), r²SCAN 0.39 eV (18%). At the Si and Ge of a channel, its barriers counted from H₂ in the gas were on average 0.33 eV too low (21%), and its energies to free an H atom 0.48 eV too high (18%). Some of the measured barriers count from H₂ dissolved in the oxide, which could move that first error by 0.1 eV (6%) either way. Those are all in Si, SiGe, SiC or SiO₂, and no other material's, passivant's or step's energy was checked. This stack's HSE06 barrier for holes from Ge into amorphous GeO₂, as a mean over its interfaces, is 0.64 eV (16%) under the median of 3 laboratories' measurements, which span 0.9 eV. In 162 cases drawn at random, a wider search from another seed found a top over 0.1 eV lower in r²SCAN for 11, by up to 1.05 eV (65% of its barrier). In 124 cases, VASP's r²SCAN barrier on the same structures differed by 0.01 eV on average (0.9%). A site alone was relaxed once from the clean stack's structure, with no search for lower forms. ", "notes": ["In r²SCAN another route's start, with the reactants placed otherwise, lies 0.27 eV under this one's, so the barrier from there is that much higher."], "conventions": "The reaction energy is the end's less the start's. Each is this route's own local minimum, with the reactants or the products side by side, and their lowest form can lie well under it. Atoms keep their numbers in the clean stack, but for added ones and the site's own H, which follow those, and z runs across the layers. Each near atom is given in one periodic image, so a bond may cross the cell's edge. An IAO charge is an atom's charge in our DFT code's intrinsic atomic orbitals. This thin cell's gap is wider than the bulk's, so it can hold a carrier on atoms that it would leave in a thick layer.", "bonds_in_HSE06": {"broken": ["Ge4–H194", "Ge4–H195", "Ge15–H195"], "formed": ["Ge4–Ge15", "H194–H195"]}, "barrier_eV": {"HSE06": 0.79, "HISS": 0.91, "r²SCAN": 0.81}, "reverse_barrier_eV": {"HSE06": 0.72, "HISS": 0.76, "r²SCAN": 0.75}, "reaction_energy_eV": {"HSE06": 0.07, "HISS": 0.15, "r²SCAN": 0.06}, "eV over the neutral dangling bond alone, H₂ in the gas and a hole at the valence edge of Ge": {"start": {"HSE06": 0.5, "HISS": 0.26, "r²SCAN": 0.65}, "top": {"HSE06": 1.29, "HISS": 1.17, "r²SCAN": 1.46}, "end": {"HSE06": 0.57, "HISS": 0.41, "r²SCAN": 0.71}}, "agreement_of_the_functionals": {"spread_of_the_barrier": "0.12 eV, or 15% of HSE06's barrier", "all_give_the_reaction_energy_one_sign": true}, "paths": {"HSE06": {"distance_along_it_angstrom": [0.0, 0.94, 1.93, 2.71, 3.44, 4.22, 4.89], "uncorrected_energy_eV": [0.0, 0.05, 0.79, 0.24, 0.11, 0.08, 0.07], "lengths_angstrom": {"Ge4–Ge15": [3.29, 3.17, 2.68, 2.49, 2.49, 2.49, 2.49], "Ge4–H194": [1.52, 1.52, 1.63, 1.9, 1.98, 2.17, 2.45], "Ge4–H195": [1.72, 1.71, 1.71, 1.9, 1.97, 2.22, 2.58], "Ge7–H195": [3.43, 3.07, 2.99, 3.35, 3.68, 3.94, 4.11], "Ge15–H195": [1.64, 1.65, 2.0, 2.72, 3.11, 3.48, 3.8], "H194–H195": [2.25, 2.13, 1.13, 0.79, 0.79, 0.77, 0.75]}}, "r²SCAN": {"distance_along_it_angstrom": [0.0, 0.94, 1.95, 2.79, 3.54, 4.35, 5.19], "uncorrected_energy_eV": [0.0, 0.07, 0.81, 0.28, 0.16, 0.1, 0.06], "lengths_angstrom": {"Ge4–Ge15": [3.31, 3.18, 2.68, 2.49, 2.49, 2.49, 2.49], "Ge4–H194": [1.52, 1.51, 1.63, 1.9, 2.0, 2.23, 2.55], "Ge4–H195": [1.73, 1.71, 1.71, 1.91, 2.0, 2.3, 2.74], "Ge7–H195": [3.41, 3.06, 2.98, 3.36, 3.69, 3.95, 4.21], "Ge15–H195": [1.64, 1.65, 2.0, 2.77, 3.16, 3.54, 3.97], "H194–H195": [2.24, 2.14, 1.12, 0.79, 0.78, 0.76, 0.75]}}}, "hydrogen's_vibrations_in_r²SCAN": {"moving_atoms_with_all_others_held": ["H194", "H195"], "harmonic_modes_per_cm": {"start": [343, 477, 630, 782, 1787, 2144], "top": ["1110i", 454, 565, 820, 1468, 1838], "end": [282, 370, 451, 506, 540, 4278]}, "zero_point_energy_to_add_eV": {"barrier": {"H": -0.063, "D": -0.045}, "reverse_barrier": {"H": -0.079, "D": -0.056}, "reaction_energy": {"H": 0.016, "D": 0.012}}}, "rates": {"about": "Estimates as (kT/h) exp(−barrier/kT), with any zero-point term above, and with no entropy or tunnelling. They are for atoms that already lie as at that end, so the supply of a reactant isn't in them. A barrier under 0.15 eV has none, nor has a path with no top between its ends, or an end that is held or that lies over a dip. The isotope ratio is from the harmonic partition functions of the modes above. An error of 0.1 eV is a factor of 18 at 125 °C, and of 6 at 400 °C.", "forward at 125 °C": {"log10_per_second": {"HSE06": 3.7, "HISS": 2.2, "r²SCAN": 3.5}, "spread_in_decades": 1.5, "rate_over_that_with_D_for_every_moving_H": 2.0}, "forward at 400 °C": {"log10_per_second": {"HSE06": 7.7, "HISS": 6.8, "r²SCAN": 7.6}, "spread_in_decades": 0.9, "rate_over_that_with_D_for_every_moving_H": 1.7}, "reverse at 125 °C": {"log10_per_second": {"HSE06": 4.8, "HISS": 4.3, "r²SCAN": 4.4}, "spread_in_decades": 0.5, "rate_over_that_with_D_for_every_moving_H": 3.1}, "reverse at 400 °C": {"log10_per_second": {"HSE06": 8.3, "HISS": 8.0, "r²SCAN": 8.1}, "spread_in_decades": 0.3, "rate_over_that_with_D_for_every_moving_H": 2.4}}, "electrons_in_HSE06": {"gap of Ge, eV": 0.67, "start": {"iao_charges": {"H194": -0.01, "H195": -0.1, "Ge4": 0.32, "Ge7": 0.39, "Ge15": 0.13}, "localised orbitals over the valence edge of Ge": [{"eV": 0.72, "spin": "both", "filling": 0.0, "largest_shares": {"Ge4": 0.1, "Ge15": 0.1, "H195": 0.08, "Ge10": 0.04}}]}, "top": {"iao_charges": {"H194": 0.05, "H195": 0.14, "Ge4": 0.17, "Ge7": 0.39, "Ge15": -0.04}}, "end": {"iao_charges": {"H194": 0.02, "H195": 0.04, "Ge4": 0.31, "Ge7": 0.4, "Ge15": -0.03}, "localised orbitals over the valence edge of Ge": [{"eV": 0.19, "spin": "both", "filling": 0.0, "largest_shares": {"Ge4": 0.34, "Ge10": 0.06}}]}}, "ends_in_HSE06": {"start": [{"atom": "H194", "bonds_angstrom": {"Ge4": 1.52}}, {"atom": "H195", "bonds_angstrom": {"Ge15": 1.64, "Ge4": 1.721}, "bond_angles_degrees": [156.4]}, {"atom": "Ge4", "bonds_angstrom": {"H194": 1.52, "H195": 1.721, "Ge10": 2.514, "Ge3": 2.515}, "bond_angles_degrees": [82.9, 87.8, 109.8, 110.1, 116.2, 133.2]}, {"atom": "Ge7", "bonds_angstrom": {"O174": 1.79, "Ge16": 2.414, "Ge15": 2.424, "Ge111": 2.431}, "bond_angles_degrees": [105.1, 105.2, 108.5, 110.9, 111.4, 115.8]}, {"atom": "Ge15", "bonds_angstrom": {"H195": 1.64, "Ge20": 2.419, "Ge7": 2.424, "Ge23": 2.439}, "bond_angles_degrees": [92.2, 105.1, 105.5, 113.6, 117.8, 121.3]}], "end": [{"atom": "H194", "bonds_angstrom": {"H195": 0.753}}, {"atom": "H195", "bonds_angstrom": {"H194": 0.753}}, {"atom": "Ge4", "bonds_angstrom": {"Ge10": 2.484, "Ge15": 2.488, "Ge3": 2.585}, "bond_angles_degrees": [107.3, 114.8, 118.4]}, {"atom": "Ge7", "bonds_angstrom": {"O174": 1.794, "Ge16": 2.414, "Ge111": 2.432, "Ge15": 2.437}, "bond_angles_degrees": [105.2, 107.6, 108.6, 109.2, 111.6, 114.3]}, {"atom": "Ge15", "bonds_angstrom": {"Ge7": 2.437, "Ge20": 2.466, "Ge23": 2.479, "Ge4": 2.488}, "bond_angles_degrees": [89.4, 100.8, 110.8, 111.5, 121.4, 122.5]}]}, "near_atoms_in_HSE06_angstrom": {"start": {"H195": [-0.39, 0.13, 1.3], "H194": [-0.58, 0.18, -0.94], "Ge4": [-1.63, 0.4, 0.14], "Ge15": [0.79, -0.7, 2.07], "O162": [1.21, 0.89, -2.16], "Ge7": [2.32, -1.84, 0.57], "O154": [0.64, 2.94, -0.47], "O173": [0.74, -1.92, -2.35], "Ge123": [0.25, 2.37, -2.07], "O171": [-1.5, 2.19, -2.01], "O174": [3.39, -0.66, -0.26], "Ge113": [1.44, -0.53, -3.15], "Ge111": [1.28, -3.12, -1.22], "Ge3": [-3.25, -1.53, 0.15], "Ge10": [-2.19, 2.33, 1.64], "Ge23": [2.13, 0.99, 3.2], "Ge20": [-0.81, -2.05, 3.28], "O184": [-0.17, -4.08, -0.94], "O132": [0.36, -0.34, -4.48], "Ge8": [4.58, 0.57, 0.26], "O163": [-2.62, -1.85, -3.38], "Ge120": [-3.02, 2.94, -2.53], "Ge19": [-3.65, 0.93, 3.07], "Ge128": [-3.99, -1.95, -2.27], "O176": [2.46, -4.19, -1.95], "O169": [-3.94, 1.58, -3.08], "Ge16": [3.58, -3.34, 1.97], "Ge32": [3.56, -0.48, 4.56], "Ge31": [0.66, -3.41, 4.68]}, "top, those over 0.1 Å from the start": {"H195": [0.0, 0.0, 0.0], "H194": [-0.7, 0.32, -0.82], "Ge4": [-1.6, 0.26, 0.53], "Ge15": [0.59, -0.58, 1.82], "O171": [-1.46, 2.18, -2.11], "Ge3": [-3.25, -1.64, 0.19], "Ge10": [-2.16, 2.36, 1.76], "Ge23": [2.02, 0.96, 3.12]}, "end, those over 0.1 Å from the start": {"H195": [-0.97, -0.75, -1.72], "H194": [-1.33, -0.1, -1.83], "Ge4": [-1.48, 0.27, 0.59], "Ge15": [0.58, -0.53, 1.74], "O173": [0.81, -1.97, -2.41], "O171": [-1.44, 2.11, -1.94], "Ge23": [2.01, 0.97, 3.11], "Ge20": [-0.81, -1.96, 3.18], "Ge120": [-2.97, 2.84, -2.47], "O169": [-3.87, 1.45, -2.98], "Ge32": [3.48, -0.45, 4.51]}}, "other_routes_in_r²SCAN": ["Its top lies 0.07 eV over the given one's.", "Its top lies 0.12 eV over the given one's."], "run_times": ["r²SCAN relaxation in our DFT code (193 atoms): 119 s on 16 vCPUs (AMD EPYC).", "r²SCAN single point with a search for lower states in our DFT code, 5 runs (192 to 194 atoms): 159 to 350 s each on 16 vCPUs (AMD EPYC, Intel Xeon).", "sketches of the reaction's routes from a model of springs: 6 s on 2 vCPUs (Intel Xeon).", "searches for saddles and their ends with a learned potential, and not DFT (194 atoms): 78 s on one shared H100.", "r²SCAN single point in our DFT code, 3 runs (194 atoms): 64 to 85 s each on 16 vCPUs (AMD EPYC, Intel Xeon 6975P-C).", "r²SCAN relaxation of a reaction's end in our DFT code, 7 runs (192 to 194 atoms): 201 to 597 s each on 16 vCPUs (AMD EPYC, Intel Xeon, Intel Xeon 6975P-C).", "r²SCAN elastic band in our DFT code, 3 runs (194 atoms): 636 to 2,424 s each on 32 vCPUs (AMD EPYC, AMD EPYC 9755, Intel Xeon).", "HSE06 relaxation in our DFT code (193 atoms): 317 s on 32 vCPUs (AMD EPYC).", "HSE06 single point with a search for lower states in our DFT code, 2 runs (192 to 193 atoms): 40 to 48 s each on one H200.", "HSE06 relaxation of a reaction's end in our DFT code, 2 runs (194 atoms): 190 to 578 s each on 32 vCPUs (AMD EPYC, AMD EPYC 9755).", "HSE06 elastic band in our DFT code (194 atoms): 3,740 s on 32 vCPUs (Intel Xeon).", "HSE06 single point with a search for lower states in our DFT code, 3 runs (194 atoms): 42 to 44 s each on one H100.", "HSE06 relaxation of a reaction's end in our DFT code (192 atoms): 25 s on one H200.", "HISS single point with a search for lower states in our DFT code, 3 runs (194 atoms): 57 to 59 s each on one H100.", "HISS single point with a search for lower states in our DFT code, 2 runs (192 to 193 atoms): 60 s each on one H200.", "r²SCAN displacements of hydrogen in our DFT code, 3 runs (194 atoms): 440 to 1,323 s each on 16 vCPUs (AMD EPYC, AMD EPYC 9755, Intel Xeon)."]}